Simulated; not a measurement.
{"formula": "C20H14ClN", "space_group": "P-1", "property": "band gap", "method": {"name": "HSE06, without phonons or spin–orbit coupling, but for the values that name the coupling", "program": "dft", "known_error": ""}, "notes": ["HSE06's band edges were sought on its k-mesh, at points where the ground state's bands lie at or near their edges, and where its own levels pointed to a narrower gap. So a place that symmetry doesn't fix is usually taken from those bands, and is only rough.", "Coordinates of k are in the reciprocal axes of the conventional cell."], "values": {"band_gap_eV": 3.74, "gap_type": "indirect", "valence_top_at": "zone-boundary point k = (0, 0.5, −0.5)", "conduction_bottom_at": "zone-boundary point k = (0.5, 0, 0)", "least_direct_gap_eV": 3.83, "least_direct_gap_at": "near k = (0.38, 0.08, 0.37)", "band_gap_with_spin_orbit_eV": 3.74}, "structure": {"cell": {"a": 5.535, "b": 10.324, "c": 13.28, "alpha": 103.06, "beta": 89.46, "gamma": 102.05}, "sites": [["C", "2i", 0.0332, 0.1857, 0.2848], ["C", "2i", 0.0437, 0.5806, 0.2521], ["C", "2i", 0.0218, 0.2829, 0.5802], ["C", "2i", 0.0561, 0.7764, 0.5301], ["C", "2i", 0.1131, 0.6336, 0.3561], ["C", "2i", 0.108, 0.2518, 0.3889], ["C", "2i", 0.1928, 0.2146, 0.2059], ["C", "2i", 0.1589, 0.3877, 0.7912], ["C", "2i", 0.2023, 0.9086, 0.7338], ["C", "2i", 0.2271, 0.2522, 0.6227], ["C", "2i", 0.2337, 0.4396, 0.9037], ["C", "2i", 0.2919, 0.3033, 0.727], ["C", "2i", 0.3234, 0.9201, 0.2401], ["C", "2i", 0.3375, 0.3439, 0.4104], ["C", "2i", 0.29, 0.9884, 0.832], ["C", "2i", 0.3525, 0.9205, 0.6478], ["C", "2i", 0.4178, 0.3043, 0.2293], ["C", "2i", 0.4109, 0.9941, 0.3371], ["C", "2i", 0.4774, 0.9291, 0.1568], ["C", "2i", 0.4913, 0.3698, 0.3321], ["H", "2i", 0.1409, 0.1655, 0.1257], ["H", "2i", 0.1489, 0.5137, 0.2045], ["H", "2i", 0.141, 0.8546, 0.2283], ["H", "2i", 0.1631, 0.5301, 0.9381], ["H", "2i", 0.1631, 0.3622, 0.9472], ["H", "2i", 0.2723, 0.6092, 0.3884], ["H", "2i", 0.1786, 0.9853, 0.8991], ["H", "2i", 0.3368, 0.1885, 0.5744], ["H", "2i", 0.3019, 0.9858, 0.4044], ["H", "2i", 0.3925, 0.3934, 0.4901], ["H", "2i", 0.3308, 0.5604, 0.6508], ["H", "2i", 0.4346, 0.4641, 0.9146], ["H", "2i", 0.4506, 0.278, 0.7589], ["H", "2i", 0.5394, 0.3242, 0.1676], ["N", "2i", 0.2768, 0.8543, 0.548], ["Cl", "2i", 0.3707, 0.8294, 0.0348]], "relaxed_in": "r²SCAN+rVV10", "starting_structure": "a measured one from the Crystallography Open Database"}, "ground_state": {"method": "r²SCAN+rVV10", "program": "dft", "energy_above_hull_meV_per_atom": 202, "band_gap_eV": 3.07, "magnetic_order": "none"}, "notes_on_the_results": {"notes": ["Spin–orbit coupling doesn't change the gap in r²SCAN on this structure, and so is taken not to change HSE06's.", "The remaining notes are on the crystal's structure and ground state.", "Its volume ends 7% smaller than in the measured structure from which it began. The calculation leaves out thermal and zero-point expansion."]}, "run_times": {"this_property": ["HSE06 single point with band energies (72 atoms, 12 k-points, bands at 5 k-points): 23 s on 32 vCPUs (AMD EPYC).", "r²SCAN single point, 2 runs (72 atoms): 12 s (16 k-points) and 40 s (72 k-points) on 16 vCPUs (Intel Xeon).", "r²SCAN single point with band energies, 2 runs (72 atoms, 16 k-points): 29 s (bands at 81 k-points) and 34 s (bands at 61 k-points) on 16 vCPUs (Intel Xeon).", "r²SCAN+SOC single point with band energies (72 atoms, 16 k-points, with a search for the band edges over many further k-points): 24 s on 16 vCPUs (Intel Xeon).", "Together these used 49 vCPU-minutes.", "Of these, the runs added for a study of the band edges with spin–orbit coupling (methods run: r²SCAN, r²SCAN+SOC) used 37 vCPU-minutes.", "A calculation may also rest on runs that weren't added for it."]}}